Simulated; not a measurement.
{"formula": "HfTiO4", "space_group": "I-4m2", "property": "point defect", "of": {"defect": "Hf vacancy"}, "method": {"name": "r²SCAN supercell at one k-point, searched from several starting structures in PBEsol, corrected for its size, and set against HSE06's band edges", "program": "VASP 6.6.1, with our DFT code for the band edges and the permittivity, and pydefect 0.10.1 for the correction"}, "notes": ["Charges from +2 to −4 were calculated, in a supercell of 54 atoms whose images lie 9.7 Å apart. There, at one mean-value k-point, away from Γ, VASP relaxed 54 defect structures with PBEsol, and then, with r²SCAN, the best at each charge that the defect held. A relaxation stops, often at its first step in the second functional, once it is predicted to gain under 4 meV more in the first or 8 meV in the second, and that gain is counted. One that runs out of steps may have up to 50 meV left. The size correction (after Kumagai and Oba) uses a static permittivity taken as 16 to over 200 by axis. In our DFT code's perturbation theory with r²SCAN a polar vibration is imaginary, at 131i cm⁻¹, so the crystal has no static permittivity of its own, and that vibration is taken as real and very soft.", "At a charge of −2 or above, the vacancy's holes can bond the anions around it in many ways. So further starting structures brought those anions together, or moved one towards the empty site. The most promising new structures, if any, were also relaxed in r²SCAN, and count where it finds them clearly lower. A still lower one isn't ruled out.", "Each charge's spin was chosen at a k-point that splits degenerate levels, and in PBEsol unless another came close there, so a higher one may be the true one. Only the nearest neighbours are listed, so longer bonds may be left out. In such a compound of Ti, HSE06's gap may be too wide as well as too narrow, and the levels' depths err with it. The edges' error also passes into the formation energies of charged states, and of those with a shallow or localised carrier.", "The remaining notes are on the crystal's structure and ground state.", "The gap in r²SCAN is typically 20 to 30% too narrow, by our tests."], "caution": "Some of these results are doubtful; see the notes after them.", "structure": {"cell": {"a": 3.889, "c": 10.081}, "sites": [["Hf", "2a", 0, 0, 0], ["Ti", "2c", 0, 0.5, 0.25], ["O", "4e", 0, 0, 0.2131], ["O", "4f", 0, 0.5, 0.0546]], "relaxed_in": "r²SCAN", "starting_structure": "a calculated one from the Open Quantum Materials Database"}, "values": {"host_band_gap_eV": 3.77, "stable_charges": [2, 1, -4], "further_charges_may_be_stable": true, "transition_levels": [{"charges": "+2/+1", "above_valence_band_eV": 0.81, "below_conduction_band_eV": 2.95}, {"charges": "+1/-4", "above_valence_band_eV": 1.17, "below_conduction_band_eV": 2.6}], "formation_energy_with_fermi_level_at_valence_band_top_eV": {"+2": 4.83, "+1": 5.64, "0": 6.88, "-1": 8.33, "-2": 9.83, "-4": 11.49}, "formation_energy_with_fermi_level_in_mid_gap_eV": 3.96, "growth_for_these_energies": {"favours_the_defect": "most", "chemical_potentials_from_elements_at_0_K_eV": {"Hf": -9.21}, "in_equilibrium_with": ["the phases into which the crystal would decompose, in its place", "O₂ gas at 1000 K and 1 bar", "solid HfO₂ from the Materials Project"]}, "opposite_growth": {"chemical_potentials_from_elements_at_0_K_eV": {"Hf": -3.4}, "in_equilibrium_with": ["the phases into which the crystal would decompose, in its place", "solid HfO₂ from the Materials Project", "solid TiO₂ from the Materials Project", "solid Ti₅O₉"], "adds_to_formation_energy_eV": 5.8}, "unpaired_electrons": {"+2": 2, "+1": 1, "-4": 0}}, "ground_state": {"method": "r²SCAN", "program": "our DFT code", "energy_above_hull_meV_per_atom": 46, "magnetic_order": "none"}, "notes_on_the_results": {"notes": ["By its imaginary polar vibration the perfect crystal would distort at 0 K, and these numbers are for the undistorted form.", "Aligned by the mean electrostatic potential, HSE06's valence-band top lies 0.65 eV below r²SCAN's, and its conduction-band bottom 0.50 eV above r²SCAN's, whose gap is 2.62 eV with the supercell's settings. These values leave out spin–orbit coupling, which hardly changes the ground state's gap. Unless it is said below, a deep level stays put while those edges move, so its depth changes by that edge's shift.", "The level (+1/−4) takes more than one electron at once (negative U), and there the charge 0 lies 0.07 eV higher, −1 lies 0.35 eV higher, −2 lies 0.67 eV higher and −3 lies 0.33 eV higher with its hole self-trapped (and its self-interaction taken out).", "At a charge of −4, its 6 nearest O (at first 2.02 to 2.15 Å away) move by up to 0.5 Å outwards. At a charge of +1, with one unpaired electron and 72% of the atoms' spin on two O, one O atom nearby moves 2.2 Å, into the empty site, and then has 2 O at 1.36 Å, while one other O atom moves 1.5 Å towards the site. At a charge of +2, with two unpaired electrons and 89% of the atoms' spin on four O, one O atom nearby moves 1.2 Å, and then has 1 O at 1.32 Å, while one other O atom moves 1.2 Å, and 4 atoms have between them formed 2 O–O bonds of 1.32 Å.", "At a charge of −2 it or the atoms near it can rearrange, but the best such structure that was found misses being stable by 0.67 eV where it comes nearest: one O atom nearby moves 1.0 Å, and then has 1 O at 1.45 Å.", "These energies put the crystal 46 meV per atom above its competing phases of other formulas, so it is taken as level with them, which narrows the chemical potentials' range or fixes them.", "At a charge of +1 the defect can capture an electron from the conduction-band bottom, which frees 2.53 eV. Its luminescence isn't settled, since with the atoms held the charge of 0 didn't stay on the defect, so these numbers are only for information. The atoms then rearrange, by 11.2 amu^½ Å in mass-weighted distance, and give 2.70 eV to phonons, which is more than that, so it gives off no light. Of that relaxation, 0.19 eV is the correction for the cell's size, mostly for the ions' polarisation beyond it. The motion and its forces are only those within the cell. An atom moves by 1.5 Å or more, so that distance is too long if a like site lies nearer. By the forces that set off that motion, the phonons' mean energy is 13 meV, and so the Huang–Rhys factor is 206. The two states' parabolas cross 0.00 eV up, which is the classical barrier to capture without light. Any error in HSE06's gap passes into these energies. This capture is at the level (+1/0), 1.24 eV above the valence-band top and 2.53 eV below the conduction-band bottom. That isn't among the levels above, since the state at a charge of 0 misses being stable by 0.07 eV where it comes nearest. In that state, with two unpaired electrons and 89% of the atoms' spin on two O, one O atom nearby moves 1.6 Å, and then has 1 O at 1.23 Å.", "With the Fermi level at the valence-band top, the formation energy is 10.65 eV at a charge of −3. By these runs that charge is never stable.", "O₂ is taken as no richer than at 1000 K and 1 bar, and all else is at 0 K. With the Fermi level less than 0.89 eV below the conduction-band bottom its energy is below zero, so it would form until it had pushed the Fermi level back.", "The remaining notes are on the crystal's structure and ground state.", "Another structure of this formula, one from the Materials Project in space group P1, lies 17 meV per atom below the crystal."], "on_the_method": {"known_error": "This sort of defect wasn't checked systematically, but donors' levels deeper than 0.1 eV were 0.4 eV from measured ones on average, and anion vacancies' 0.6 eV; formation energies were 0.5 eV off for Schottky and Frenkel pairs, nearly all in halides, and a like calculation of neutral oxygen vacancies was 0.8 eV off."}}, "run_times": {"this_property": ["Our DFT code, r²SCAN single point (6 atoms, 147 k-points): 5 s on 4 vCPUs (AMD EPYC).", "Our DFT code, HSE06 single point with band energies (6 atoms, 147 k-points, bands at 4 k-points): 56 s on 16 vCPUs (AMD EPYC).", "Our DFT code, r²SCAN single point with band energies (6 atoms, 243 k-points, bands at 4 k-points): 6 s on 4 vCPUs (AMD EPYC).", "Our DFT code, r²SCAN DFPT Γ-point phonons, permittivity and Born charges with their ground state (6 atoms, 200 k-points, further k-points of its own for the field's response): 29 s on 4 vCPUs (AMD EPYC).", "pydefect, finite-size charge corrections, 56 runs: 2 to 5 s each on 4 vCPUs, summing to 2.4 min.", "Its runs, timed or not, include those on the perfect crystal, and any on an element, but not those behind its hull of competing phases."]}}